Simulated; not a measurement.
{"formula": "Ba4RhPt", "space_group": "P2_1/c", "property": "magnetic ground state among collinear orders", "method": {"name": "r²SCAN", "program": "dft", "known_error": "On metals with no moment on V to Ni or in an f shell in our tests, it told rightly whether a magnet has a net moment or is an antiferromagnet in 4 of 7, gave moments to 7 of 18 that have no magnetic order, and made weak magnets' moments several times too large. Its competing phases and elements may have used any of our builds. Put on one zero, their energies agreed within 0.13 meV per atom in nine of ten, but about one magnetic run in fifty ended in another state."}, "notes": ["The moments are spins alone, and a site's is that within a sphere whose radius is about 0.4 of its atom's shortest bond.", "A label such as Ba1 counts that element's sites, in the structure's order."], "caution": "Some of these results are doubtful; see the notes after them.", "values": {"magnetic_order": "antiferromagnetic", "kind_of_order_is_decided_in_this_method": true, "net_moment_μB_per_formula_unit": 0.0, "site_moments_μB": {"Ba1": [0.02, -0.02, 0.0], "Ba2": [0.02, -0.02, 0.0]}, "list_of_orders": [{"order": "spins opposed in none of the Ba2–Rh pairs at 3.06 Å, all of the Ba1–Rh pairs at 3.10 Å, half at 3.13 Å, all of the Ba1–Ba1 pairs at 7.41 Å and all of the Ba2–Ba2 pairs at 7.41 Å", "energy_meV_per_magnetic_atom": -7.5}, {"order": "spins opposed in none of the Ba2–Rh pairs at 3.06 Å, all of the Ba1–Rh pairs at 3.10 Å, all of the Ba1–Ba1 pairs at 7.41 Å and all of the Ba2–Ba2 pairs at 7.41 Å", "energy_meV_per_magnetic_atom": -6.9}, {"order": "spins opposed in all of the Ba1–Ba1 pairs at 7.41 Å", "energy_meV_per_magnetic_atom": -2.1}, {"order": "spins opposed in all of the Ba2–Rh pairs at 3.06 Å, none of the Ba1–Rh pairs at 3.10 Å, all at 3.13 Å, none of the Ba1–Ba1 pairs at 7.41 Å and none of the Ba2–Ba2 pairs at 7.41 Å", "energy_meV_per_magnetic_atom": -1.1}, {"order": "parallel spins", "energy_meV_per_magnetic_atom": 0}]}, "structure": {"cell": {"a": 8.722, "b": 7.415, "c": 8.732, "beta": 116.18}, "sites": [["Ba", "4e", 0.1453, 0.2009, 0.3465], ["Ba", "4e", 0.3455, 0.6916, 0.6435], ["Rh", "2a", 0, 0, 0], ["Pt", "2d", 0.5, 0, 0.5]], "relaxed_in": "r²SCAN", "starting_structure": "a calculated one from the Alexandria database"}, "ground_state": {"method": "r²SCAN", "program": "dft", "energy_above_hull_meV_per_atom": null}, "notes_on_the_results": {"notes": ["By their coarse meshes of k-points, the list's energies can be several meV off.", "Spins are parallel out to 4.70 Å, and opposed in all of the Ba1–Ba1 pairs at 7.41 Å and in all of the Ba2–Ba2 pairs at 7.41 Å. Each spin is spread over several atoms or lies between them. The spin density's absolute value adds up to 0.88 μB per formula unit, and the moments within atomic spheres, without their signs, to 0.05. The state that counts as parallel spins has a net moment of 0.47 μB per formula unit. DFT often gives a metal weak moments that the real one lacks, so this one's may not be real.", "This is the lowest state found from 21 collinear starts. The list's distances and energies, per magnetic atom, are from rougher runs with fewer k-points, on the structure relaxed from parallel spins. The order that ends lowest has all of Ba1–Ba1 at 7.41 Å and all of Ba2–Ba2 at 7.41 Å opposed. With the full k-points, and relaxed only where that promised a gain, this state lies 5.4 meV per magnetic atom below parallel spins. Relaxing this order promised next to no gain, so its structure is the one to which the parallel start relaxed. Most of the moment lies outside the spheres of the atoms that count as magnetic, so these energies aren't couplings between those atoms' spins. The list leaves out the starts that lost their opposed spins, or that were compared only on other k-points, and some higher states. On the structure relaxed from parallel spins, this order lies 5.4 meV per magnetic atom below them with the full k-points, and 5.5 below them with a finer mesh. The atoms that count as magnetic here are half of the Ba.", "Its bands and formation energy have no values with spin–orbit coupling, since the run with it ended with other moments than the run without, which may or may not be the coupling's doing."]}}